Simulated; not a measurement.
{"formula": "Cu2MgTiS4", "space_group": "I-42m", "property": "Bader charges", "method": {"name": "r²SCAN, with Bader's analysis of the density", "program": "our DFT code", "known_error": "In our tests on over 100 crystals, our DFT code's and VASP's mean charges of an element differed by 0.01 e in the median, and by about 0.3 e at most, in perchlorates, where our DFT code's match a calculation with all the electrons."}, "notes": ["A Bader charge is not an oxidation state: in a salt it's usually smaller, and in an alloy it also counts how the atoms share the space.", "Our own script averages the atoms' charges, and gives any maximum of the density on a bond between two like atoms of a non-metal or metalloid to those atoms.", "The remaining notes are on the crystal's structure and ground state.", "r²SCAN puts Cu's and Ag's filled d levels too high, so such a compound's gap is typically 0.6 to 1.1 eV too narrow, and can close."], "structure": {"cell": {"a": 5.466, "c": 10.481}, "sites": [["Cu", "4d", 0, 0.5, 0.25], ["Mg", "2a", 0, 0, 0], ["Ti", "2b", 0, 0, 0.5], ["S", "8i", 0.2373, 0.2373, 0.3694]], "relaxed_in": "r²SCAN", "starting_structure": "a calculated one from the Alexandria database"}, "values": {"mean_charges_e": {"Cu": 0.57, "Mg": 1.68, "Ti": 1.78, "S": -1.15}, "mean_basin_volumes_Å3": {"Cu": 13.8, "Mg": 6.3, "Ti": 10.5, "S": 28.0}}, "ground_state": {"method": "r²SCAN", "program": "our DFT code", "energy_above_hull_meV_per_atom": 45, "magnetic_order": "none"}, "run_times": {"this_property": ["Our DFT code, r²SCAN single point with Bader charges (8 atoms, 245 k-points): 16 s on 4 vCPUs (AMD EPYC)."]}}